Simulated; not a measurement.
{"formula": "LiErSn", "space_group": "P6_3mc", "property": "plasma frequency and Fermi velocity", "method": {"name": "r²SCAN", "program": "Our DFT code and BoltzTraP2 26.3.1", "known_error": "In our tests on 28 metals, its plasma frequencies missed the measured ones by 13% in the median and were mostly too high, most of all in the magnets Fe and FeSn, at 1.7 and 2.6 times the measured."}, "notes": ["BoltzTraP2 interpolated the bands from 4004 irreducible k-points. The sums over the Fermi surface are at 300 K, without spin–orbit coupling. The plasma frequency is Drude's, unscreened. All electrons are taken to have one mean free path λ, which isn't calculated. Correlations that make electrons heavier are left out.", "The remaining notes are on the crystal's structure and ground state.", "Er is calculated as trivalent, with its 4f electrons held in the core, so their moment and levels are left out. Its PAW file is pslibrary's, regenerated with an added f projector that was set by agreement with VASP.", "The ground state's values with spin–orbit coupling are our DFT code's without it, plus the changes that VASP finds in r²SCAN, since our DFT code can't add it with our PAW files that hold 4f electrons in the core."], "values": {"plasma_frequency_eV": 1.91, "rms_fermi_velocity_1e5_m_per_s": 4.15, "resistivity_times_mean_free_path_1e-16_ohm_m2": 60.1, "lowest_plasma_frequency_eV": 1.69, "highest_plasma_frequency_eV": 2.01, "resistivity_times_mean_free_path_along_best_axis_1e-16_ohm_m2": 57.0, "resistivity_times_mean_free_path_along_worst_axis_1e-16_ohm_m2": 67.6}, "structure": {"cell": {"a": 9.275, "c": 7.241}, "sites": [["Li", "2b", "1/3", "2/3", 0], ["Li", "6c", 0.1668, 0.8332, 0.3854], ["Er", "2a", 0, 0, 0.1755], ["Er", "6c", 0.4886, 0.5114, 0.6815], ["Sn", "2b", "1/3", "2/3", 0.417], ["Sn", "6c", 0.1667, 0.8333, 0.9445]], "relaxed_in": "r²SCAN", "starting_structure": "a calculated one from the Materials Project"}, "ground_state": {"method": "r²SCAN", "program": "our DFT code", "energy_above_hull_meV_per_atom": 0, "magnetic_order_without_4f_moments": "none"}, "notes_on_the_results": {"notes": ["The plasma frequency is 2.01 eV in the ab plane and 1.69 along c, with a root mean square of 1.91. On their own k-mesh, these sums have 0.18 states per eV and atom at the Fermi level.", "The resistivity times λ is 57.0 × 10⁻¹⁶ Ω m² in the ab plane and 67.6 along c, with a harmonic mean of 60.1."]}, "run_times": {"this_property": ["Our DFT code, r²SCAN single point with band energies, 16 runs (24 atoms, 150 k-points): from 21 s (bands at 20 k-points) to 4.3 min (bands at 1,335 k-points) on 16 vCPUs (AMD EPYC), summing to 31 min.", "BoltzTraP2, band interpolation and Boltzmann transport, 6 runs (24 atoms, 6 bands): from 2 s (20 irreducible k-points) to 31 s (1,520 irreducible k-points) on 4 vCPUs (AMD EPYC), summing to 50 s.", "BoltzTraP2, band interpolation and Boltzmann transport (24 atoms, 6 bands, 4,004 irreducible k-points): 2.8 min on 32 vCPUs (AMD EPYC).", "Together these used 9.9 vCPU-hours."]}}